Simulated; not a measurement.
{"title": "A matched pair for the selective deposition of Ru: RuO₄, with SiMe₂(nBu)(NMe₂) as the inhibitor, on TiN(100) and on SiO₂", "precursor": "RuO₄ [ruthenium tetroxide]", "inhibitor": "SiMe₂(nBu)(NMe₂) [butyl(dimethylamino)dimethylsilane]", "co-reactant": "H₂ [hydrogen]", "series": ["Selective deposition: each precursor, after SiMe₂(nBu)(NMe₂) [butyl(dimethylamino)dimethylsilane], on two surfaces. The first is bare TiN(100), and the second is amorphous SiO₂ with 4.1 OH per nm²", "Selective deposition: RuO₄ [ruthenium tetroxide], after each inhibitor, on two surfaces. The first is bare TiN(100), and the second is amorphous SiO₂ with 4.1 OH per nm²"], "method": "Plane-wave PAW DFT, on periodic slabs. Learned potentials quenched any glass and proposed the poses and paths, and r²SCAN+rVV10 refined the lowest, so it gives the structures, bond lengths and charges. The other functionals' energies are single points on those structures, with hybrids only where the slab has a gap. A lower pose or path may exist, and only a few sorts of first reaction were searched. On a layer those were up to three sorts at what is left of the surface, and one attack on the inhibitor.", "known_errors": "Such calculations failed our test of whether they predict a measured selectivity. A kinetic rule, which we fixed beforehand, turned their energies into a call of growth on one surface, on the other, or with no selectivity. It was right for 22 of 50 published cases (44%), where always saying “no selectivity” is right for 25. Of the 25 selective cases it got 6 and had 3 backwards, and it called 9 of the other 25 selective. Where all the functionals agreed it was right for 19 of 38. On 24 further cases it got 11, as does that same guess. This tests the slabs, the energies and that rule together, and says nothing of any one energy's accuracy. The simpler comparisons of rates that are given here weren't tested themselves, and neither they nor the methods' agreement should be read as a forecast of whether or where a film grows. Each surface is one small, ideal patch, which is taken to stay as it is. A rate is that of the most reactive site that was found, however scarce, so a face with few such sites can seem as reactive as one with many. Steps, grain boundaries, dirt, later reactions, the precursor's decomposition in the gas and the growth of nuclei are left out, so a ratio of first steps' rates isn't a film's selectivity. This method's transition states missed our check against measurements: r²SCAN+rVV10 put 18 of 19, mostly of small molecules on silicon and metals, lower against the gas than experiments do, and was off by 0.38 eV on average (76% of their mean size, or 3.7 decades in a rate at 250 °C), and rev-vdW-DF2 by 0.30 eV (59%). A second check judged r²SCAN+rVV10's mean errors by pass marks that we fixed beforehand. Its measurements are mostly of small molecules, and its desorptions mostly of weakly bound ones, near 200 K. The 55 free-energy barriers to desorption from metals were 22% off, mostly too high, which passes, but is no better than guessing one value for all (rev-vdW-DF2 was 30% off, mostly too low, and misses). Without Au and Ag r²SCAN+rVV10's error is 32%, which would miss. The 31 on bare oxides and graphite were 18% off, which passes (rev-vdW-DF2 was 29% off, and misses). The 20 prefactors of desorption were 1.5 decades off, mostly too high, which only just passes, but is no better than guessing one value for all. The 16 free-energy barriers to a first reaction on metals were 26% off, mostly too low, which misses (rev-vdW-DF2 was 26% off, mostly too low, and misses). The 14 free-energy barriers to a layer's decomposition on metals were 51% off, mostly too high, which misses, and is no better than guessing one value for all (rev-vdW-DF2 was 50% off, and misses). The worst was four times too high, in a perfect layer that left its fragments no free site, and 3 more layers gave no value. The 10 chances that a precursor reacts at a collision were 4.2 decades off, too high in 8, which misses, and is no better than guessing one value for all (rev-vdW-DF2 was 4.0 decades off, too high in 8, and misses). About half of those references are our estimates from the dose that saturates a face, whereas the calculation is for its best site. The 12 chances that H₂ or CH₄ reacts at a collision with a metal were 1.6 decades off, too high in 12, which passes (rev-vdW-DF2 was 1.0 decades off, too high in 10, and passes). The 43 full layers' densities were 27% off, which misses. On metals the outcome was right for 42 of 43 molecules that react on heating, and 18 of 27 that leave whole, which misses. Another 5 of its slowest cases hadn't ended. No rate was checked for a precursor of Mo, Ru or Hf, on a native oxide, or for any precursor on a layer. The SiO₂ slab isn't in its lowest form. The values here count from the slab as it was prepared, unless they say otherwise.", "definitions": "Energies are electronic ones, in eV, with no zero-point term. A binding energy, a top and a reaction energy count from the surface and the molecule apart, and are negative where they lie lower. A reaction's top is its highest saddle, or what stands in for one, and its products may lie higher still. Its barrier is that top above the whole molecule's bound state, as it's given. No barrier was searched between that state and the gas or a path's start, so the desorption barrier is taken as the binding's size. A reaction's values are those of the site where its path was followed, and its product may lie lower at another. A table of the fastest reaction's rates takes each method's own fastest at each temperature. But on a layer each reaction's way in from the gas was followed too, and gives the top where it's the harder step. A layer's loss counts from the intact layer, with any co-reactant apart. It's that of one of the better-held molecules, so a weaker one may go sooner, and the last ones later. A method that has no value for it is given r²SCAN+rVV10's in the fates. Those and the uptakes are a freshly dosed layer's, before any co-reactant. A star marks what is bound to the surface, and ·H a molecule or ligand that has taken up a hydrogen.", "rates": {"about": "Rates are by transition-state theory, from each named method's energies on r²SCAN+rVV10's structures, with a value for each temperature. The spread is the range of the methods' logarithms. rev-vdW-DF2 and optB88-vdW are close kin, so their agreement shows little. Gases are ideal, with their translation, rigid rotation, symmetry number and spin. Calculated vibrations are r²SCAN+rVV10's harmonic ones, of the whole molecule and of the surface's light atoms that it engages. A small imaginary one counts as real, and any under 50 cm⁻¹ is raised to that. Vibrations from the clean face are r²SCAN+rVV10's harmonic ones for the same sort of state without the inhibitor, so they leave out any entropy that crowding takes. Estimated vibrations come from a rule of ours, which turns a gas's rigid motions into soft vibrations and is fitted to calculated ones, so their prefactors are only typical ones. On 919 calculated states, most of them outside that fit, it misses the free energy's thermal part by 12% on average (about 13-fold in a rate at 280 °C), and by far more with bulky ligands, so it's shifted to match a like calculated state where there is one. Every site is taken to cover 0.2 nm², to match the calculated one, to ignore its neighbours and to trap each molecule that strikes it while it's empty. Desorption follows from that by detailed balance. “At once” marks a constant over kT/h, about 10¹³ s⁻¹, where this theory fails and no spread is given. A reaction's rate is how fast an unreacted site is converted for good, if that were its only reaction. A product can fall back until its by-product leaves, or until a further step uses it up, which is assumed to take a second. Only the time that a site spends unreacted is counted, so a rate can exceed that step's. A layer's group that leaves as a molecule counts as lost only once it's in the gas. An H atom that splits off an arriving molecule on a metal is assumed not to return. The rate includes the wait for a molecule, so it can't exceed the collisions, and methods that all reach that limit may still differ on the barrier. Tunnelling, other conformers and a weakly bound molecule's free gliding are left out, so the spread isn't the whole error. These are single steps on an ideal face, and not rates of growth.", "celsius": [150, 250, 350], "pressures_Pa": {"precursor": 10, "inhibitor": 100, "co-reactant": 100}}, "surfaces": {"TiN(100)": {"is": "bare TiN(100)", "work_function_eV": {"r²SCAN+rVV10": 2.79}}, "SiO₂": {"is": "amorphous SiO₂ with 4.1 OH per nm²", "note": "This is one patch of 1.5 nm² of one glass, whose sites differ from each other and from other patches'. It has strained small rings, and hollows about 5 Å deep.", "slab's_band_edges_from_the_vacuum_eV": {"r²SCAN+rVV10": {"highest_filled": -8.15, "lowest_empty": -1.93}, "HSE06-D3(BJ)": {"highest_filled": -9.09, "lowest_empty": -1.75}}}}, "precursor_on_the_clean_surfaces": {"TiN(100)": {"cell": "1.16 nm², 104 atoms before the gas, 3×3 k-points and 540 eV", "doubts": ["Some of these results are doubtful; see the notes after them."], "whole_molecule": {"held_by": "4 bonds between its O and the face's Ti and 1 bond between its Ru and the face's N", "shortest_distances_Å": {"its O to the face's Ti": 1.73, "its Ru to the face's N": 1.98}, "its_most_stretched_bond": "Ru–O, by 22%", "bader_charge_of_the_bound_molecule_e": -2.63, "binding_energy_eV": {"r²SCAN+rVV10": -8.75, "rev-vdW-DF2": -7.29, "optB88-vdW": -7.72, "spread": "1.46 eV (17%)"}, "vibrations": "calculated", "desorption": {"log10_prefactor_per_second_at_250_C": 17.5, "log10_rate_constant_per_second": {"r²SCAN+rVV10": [-85.8, -66.1, -52.7], "rev-vdW-DF2": [-68.4, -51.9, -40.8], "optB88-vdW": [-73.5, -56.1, -44.3], "spread": [17.4, 14.2, 11.9]}}}, "fastest_reaction_by_r²SCAN+rVV10_at_250_C": {"equation": "RuO₄ → RuO₂* + O* + O*, in which further bonds part too", "doubts": ["Some of these results are doubtful; see the notes after them."], "sort": "scission of its Ru–O bond", "lengths_at_its_top_Å": {"Ru–O, parting": 2.93}, "bader_charge_of_the_gas's_atoms_at_its_end_e": -3.13, "barrier_eV": {"r²SCAN+rVV10": 1.77, "rev-vdW-DF2": 1.67, "optB88-vdW": 1.65, "spread": "0.12 eV (7%)"}, "top_eV": {"r²SCAN+rVV10": -6.99, "rev-vdW-DF2": -5.62, "optB88-vdW": -6.07, "spread": "1.37 eV (20%)"}, "reaction_energy_eV": {"r²SCAN+rVV10": -7.85, "rev-vdW-DF2": -6.43, "optB88-vdW": -6.95, "spread": "1.42 eV (18%)"}, "vibrations": "calculated", "log10_prefactor_per_second_at_250_C": 12.9, "notes_on_the_results": {"doubts": ["By r²SCAN+rVV10 at 250 °C its product mostly falls back, so its rate rests on the assumed further step, and would be higher if that is quicker.", "One of its bonds parts where no saddle was located, so its saddle is that of another stage.", "Bonds other than its own changed too, and the energies include that."]}}, "log10_rate_of_the_fastest_reaction_per_site_per_second": {"r²SCAN+rVV10": [-10.1, -8.1, -6.7], "rev-vdW-DF2": [-9.6, -7.7, -6.3], "optB88-vdW": [-8.6, -6.8, -5.6], "spread": [1.5, 1.3, 1.1]}, "notes_on_the_results": {"doubts": ["The bound molecule has a bond far longer than in the gas (Ru–O, by 22%), so it's only loosely called whole."]}}, "SiO₂": {"cell": "1.45 nm², 101 atoms before the gas, 1×1 k-points and 540 eV", "whole_molecule": {"held_by": "no bond or hydrogen bond, going by distances", "shortest_distances_Å": {"its Ru to the face's O": 3.24}, "bader_charge_of_the_bound_molecule_e": -0.02, "binding_energy_eV": {"r²SCAN+rVV10": -0.64, "rev-vdW-DF2": -0.49, "optB88-vdW": -0.7, "HSE06-D3(BJ)": -0.7, "ωB97M-V": -0.62, "spread": "0.21 eV (33%)"}, "vibrations": "calculated", "desorption": {"log10_prefactor_per_second_at_250_C": 15.2, "log10_rate_constant_per_second": {"r²SCAN+rVV10": [8.9, 10.1, 10.9], "rev-vdW-DF2": [10.6, 11.5, 12.1], "optB88-vdW": [8.2, 9.5, 10.4], "HSE06-D3(BJ)": [8.2, 9.6, 10.5], "ωB97M-V": [9.1, 10.3, 11.1], "spread": [2.4, 2.0, 1.7]}}}, "fastest_reaction_by_r²SCAN+rVV10_at_250_C": {"equation": "O–H* + RuO₄ → O–RuO₃(OH)*", "doubts": ["Some of these results are doubtful; see the notes after them."], "sort": "addition of the face's O–H to its oxo ligand", "lengths_at_its_top_Å": {"O–H, parting": 1.39, "H–O, forming": 1.07, "Ru–O, forming": 2.22}, "bader_charge_of_the_gas's_atoms_at_its_end_e": -0.1, "barrier_eV": {"r²SCAN+rVV10": 1.28, "rev-vdW-DF2": 1.2, "optB88-vdW": 1.24, "HSE06-D3(BJ)": 1.5, "ωB97M-V": 1.59, "spread": "0.39 eV (30%)"}, "top_eV": {"r²SCAN+rVV10": 0.64, "rev-vdW-DF2": 0.71, "optB88-vdW": 0.53, "HSE06-D3(BJ)": 0.81, "ωB97M-V": 0.97, "spread": "0.44 eV (69%)"}, "reaction_energy_eV": {"r²SCAN+rVV10": 0.51, "rev-vdW-DF2": 0.62, "optB88-vdW": 0.41, "HSE06-D3(BJ)": 0.64, "ωB97M-V": 0.67, "spread": "0.26 eV (51%)"}, "vibrations": "calculated", "log10_prefactor_per_second_at_250_C": 11.0, "notes_on_the_results": {"doubts": ["By r²SCAN+rVV10 at 250 °C its product mostly falls back, so its rate rests on the assumed further step, and would be higher if that is quicker."]}}, "log10_rate_of_the_fastest_reaction_per_site_per_second": {"r²SCAN+rVV10": [-19.1, -17.8, -16.9], "rev-vdW-DF2": [-20.4, -18.8, -17.7], "optB88-vdW": [-17.9, -16.8, -16.0], "HSE06-D3(BJ)": [-20.7, -19.1, -17.9], "ωB97M-V": [-21.1, -19.4, -18.2], "spread": [3.2, 2.6, 2.2]}}}, "inhibitor_on_the_clean_surfaces": {"TiN(100)": {"cell": "1.16 nm², 104 atoms before the gas, 3×3 k-points and 510 eV", "doubts": ["Some of these results are doubtful; see the notes after them."], "whole_molecule": {"held_by": "1 bond between its N and the face's Ti", "shortest_distances_Å": {"its N to the face's Ti": 2.55}, "its_most_stretched_bond": "Si–N, by 3%", "bader_charge_of_the_bound_molecule_e": -0.1, "binding_energy_eV": {"r²SCAN+rVV10": -1.53, "rev-vdW-DF2": -1.24, "optB88-vdW": -1.51, "spread": "0.29 eV (19%)"}, "vibrations": "calculated", "desorption": {"log10_prefactor_per_second_at_250_C": 20.5, "log10_rate_constant_per_second": {"r²SCAN+rVV10": [3.2, 6.5, 8.7], "rev-vdW-DF2": [6.7, 9.3, 11.1], "optB88-vdW": [3.5, 6.7, 8.9], "spread": [3.5, 2.8, 2.4]}}}, "fastest_reaction_by_r²SCAN+rVV10_at_250_C": {"equation": "SiMe₂(nBu)(NMe₂) → C₈H₂₀NSi* + H*, by C–H scission, on the face's metal atoms", "doubts": ["Some of these results are doubtful; see the notes after them."], "sort": "scission of one of its C–H bonds on the face's metal atoms", "lengths_at_its_top_Å": {"C–H, parting": 1.67}, "bader_charge_of_the_gas's_atoms_at_its_end_e": -1.13, "barrier_eV": {"r²SCAN+rVV10": 1.52, "rev-vdW-DF2": 1.53, "optB88-vdW": 1.55, "spread": "0.03 eV (2%)"}, "top_eV": {"r²SCAN+rVV10": -0.01, "rev-vdW-DF2": 0.29, "optB88-vdW": 0.04, "spread": "0.30 eV"}, "reaction_energy_eV": {"r²SCAN+rVV10": -1.37, "rev-vdW-DF2": -0.84, "optB88-vdW": -1.2, "spread": "0.53 eV (39%)"}, "vibrations": "calculated", "log10_prefactor_per_second_at_250_C": 12.3, "notes_on_the_results": {"doubts": ["On its path the molecule comes near its periodic image, so the values include that contact."]}}, "log10_rate_of_the_fastest_reaction_per_site_per_second": {"rev-vdW-DF2": [-5.5, -5.0, -4.7], "optB88-vdW": [-4.3, -2.6, -2.7]}, "other_reactions": [{"equation": "SiMe₂(nBu)(NMe₂) → C₈H₂₀NSi* + H*, by C–H scission, with the H going to the face's N", "doubts": ["Some of these results are doubtful; see the notes after them."], "r²SCAN+rVV10": {"top_eV": -0.36, "reaction_energy_eV": -0.71}, "notes_on_the_results": {"doubts": ["At 250 °C its product mostly falls back.", "On its path the molecule comes near its periodic image, so the values include that contact."]}}, {"equation": "SiMe₂(nBu)(NMe₂) → SiMe₂(nBu)* + NMe₂*", "doubts": ["Some of these results are doubtful; see the notes after them."], "r²SCAN+rVV10": {"top_eV": -0.2, "reaction_energy_eV": -0.62}, "notes_on_the_results": {"doubts": ["At 250 °C its product mostly falls back.", "On its path the molecule comes near its periodic image, so the values include that contact.", "Its reaction energy is that of a lower form of the product, to which no way was calculated."]}}], "notes_on_the_results": {"doubts": ["The bound molecule comes within 2.4 Å of its periodic image, so its energy includes that contact."]}}, "SiO₂": {"cell": "1.45 nm², 101 atoms before the gas, 1×1 k-points and 540 eV", "whole_molecule": {"held_by": "1 hydrogen bond between its N and the face's H", "shortest_distances_Å": {"its N to the face's H": 1.46}, "its_most_stretched_bond": "Si–N, by 4%", "bader_charge_of_the_bound_molecule_e": 0.16, "binding_energy_eV": {"r²SCAN+rVV10": -1.21, "rev-vdW-DF2": -1.17, "optB88-vdW": -1.47, "HSE06-D3(BJ)": -1.28, "ωB97M-V": -1.17, "spread": "0.30 eV (25%)"}, "vibrations": "calculated", "desorption": {"log10_prefactor_per_second_at_250_C": 19.7, "log10_rate_constant_per_second": {"r²SCAN+rVV10": [6.0, 8.6, 10.4], "rev-vdW-DF2": [6.5, 9.0, 10.7], "optB88-vdW": [2.8, 6.1, 8.2], "HSE06-D3(BJ)": [5.1, 7.9, 9.8], "ωB97M-V": [6.4, 9.0, 10.7], "spread": [3.7, 2.9, 2.5]}}}, "fastest_reaction_by_r²SCAN+rVV10_at_250_C": {"equation": "O–H* + SiMe₂(nBu)(NMe₂) → O–SiMe₂(nBu)* + HNMe₂", "sort": "exchange of its NMe₂ with the face's O–H", "lengths_at_its_top_Å": {"O–H, parting": 1.63, "H–N, forming": 1.02, "Si–O, forming": 1.86}, "barrier_eV": {"r²SCAN+rVV10": 0.55, "rev-vdW-DF2": 0.6, "optB88-vdW": 0.61, "HSE06-D3(BJ)": 0.63, "ωB97M-V": 0.49, "spread": "0.14 eV (25%)"}, "top_eV": {"r²SCAN+rVV10": -0.66, "rev-vdW-DF2": -0.57, "optB88-vdW": -0.87, "HSE06-D3(BJ)": -0.65, "ωB97M-V": -0.68, "spread": "0.30 eV (45%)"}, "reaction_energy_with_the_by_product_in_the_gas_eV": {"r²SCAN+rVV10": -1.2, "rev-vdW-DF2": -1.11, "optB88-vdW": -1.33, "HSE06-D3(BJ)": -1.29, "ωB97M-V": -1.23, "spread": "0.22 eV (18%)"}, "desorption_barrier_of_the_by_product_eV": {"r²SCAN+rVV10": 0.33, "rev-vdW-DF2": 0.29, "optB88-vdW": 0.4, "HSE06-D3(BJ)": 0.33, "ωB97M-V": 0.34, "spread": "0.11 eV (33%)"}, "vibrations": "calculated", "log10_prefactor_per_second_at_250_C": 11.9}, "log10_rate_of_the_fastest_reaction_per_site_per_second": {"r²SCAN+rVV10": [2.2, 1.4], "rev-vdW-DF2": [2.2, 1.3, 0.6], "optB88-vdW": [3.4, 4.1, 3.1], "HSE06-D3(BJ)": [2.9, 2.1, 1.4], "ωB97M-V": [3.6, 2.4, 1.6]}, "other_reactions": [{"equation": "SiMe₂(nBu)(NMe₂) → SiC₈H₂₁N(H)*, with what it took from the face in brackets", "doubts": ["Some of these results are doubtful; see the notes after them."], "r²SCAN+rVV10": {"top_eV": -0.83, "reaction_energy_eV": -1.52}, "notes_on_the_results": {"doubts": ["At 250 °C its product mostly falls back.", "Its saddle is very loose, or another motion's."]}}]}}, "inhibitor_layers": {"TiN(100)": {"form": "a layer of SiC₈H₂₀N from SiMe₂(nBu)(NMe₂), held by C–Ti and N–Ti bonds (SiMe₂(nBu)(NMe₂) → SiC₈H₂₀N* + ½ H₂)", "molecules_in_the_cell": 3, "molecules_per_nm2": 1.7, "height_Å": 6.1, "bonds_to_the_face": {"C–Ti": {"for_each_molecule": 1.0, "mean_Å": 2.22}, "N–Ti": {"for_each_molecule": 1.0, "mean_Å": 2.45}}, "share_of_the_face_hidden_from_above": 0.88, "widest_opening_from_above_Å": 2.2, "widest_opening_with_one_missing_Å": 6.0, "energy_of_adding_the_first_eV": {"r²SCAN+rVV10": -1.32, "rev-vdW-DF2": -0.94, "optB88-vdW": -1.22, "spread": "0.38 eV (29%)"}, "notes_on_the_results": {"doubts": ["By r²SCAN+rVV10 this form wouldn't be taken up in 100 s at 100 Pa and then stay for a second, between 100 and 300 °C, so the layer may not form."]}}, "SiO₂": {"form": "a layer of SiC₆H₁₅ from SiMe₂(nBu)(NMe₂), held by Si–O bonds, in place of some of the face's H (SiMe₂(nBu)(NMe₂) + H* → SiC₆H₁₅* + C₂H₇N)", "molecules_in_the_cell": 3, "molecules_per_nm2": 2.1, "height_Å": 4.3, "bonds_to_the_face": {"Si–O": {"for_each_molecule": 1.0, "mean_Å": 1.68}}, "share_of_the_face_hidden_from_above": 0.86, "widest_opening_from_above_Å": 1.8, "widest_opening_with_one_missing_Å": 5.6, "face's_protons_left_in_the_cell": {"O–H": 3}, "energy_of_adding_the_first_eV": {"r²SCAN+rVV10": -1.31, "rev-vdW-DF2": -1.19, "optB88-vdW": -1.46, "HSE06-D3(BJ)": -1.39, "ωB97M-V": -1.35, "spread": "0.27 eV (21%)"}, "loss_by_heat": {"equation": "C₆H₁₅OSi* + H* → C₆H₁₆OSi", "doubts": ["Some of these results are doubtful; see the notes after them."], "top_eV": {"r²SCAN+rVV10": 2.04, "rev-vdW-DF2": 1.84, "optB88-vdW": 1.91, "HSE06-D3(BJ)": 1.98, "ωB97M-V": 2.04, "spread": "0.20 eV (10%)"}, "reaction_energy_with_the_by_product_in_the_gas_eV": {"r²SCAN+rVV10": 2.97, "rev-vdW-DF2": 2.71, "optB88-vdW": 3.21, "HSE06-D3(BJ)": 3.0, "ωB97M-V": 3.1, "spread": "0.50 eV (17%)"}, "vibrations": "calculated and estimated", "log10_rate_per_molecule_per_second": {"r²SCAN+rVV10": [-14.3, -7.8, -3.7], "rev-vdW-DF2": [-11.2, -5.3, -1.9], "optB88-vdW": [-17.1, -10.1, -5.3], "HSE06-D3(BJ)": [-14.7, -8.1, -3.7], "ωB97M-V": [-15.8, -9.0, -4.5], "spread": [5.9, 4.8, 3.4]}, "notes_on_the_results": {"doubts": ["A stretch of its way has no located saddle, and a higher one may lie there.", "Its top has no imaginary vibration among the atoms that were moved, so it's very flat, or needs more of the face to move.", "One of its bonds parts where no saddle was located, so its saddle is that of another stage."]}}, "loss_by_H₂": {"equation": "C₆H₁₅Si* + H₂ → C₆H₁₆Si + H*", "top_eV": {"r²SCAN+rVV10": 2.49, "rev-vdW-DF2": 2.4, "optB88-vdW": 2.44, "HSE06-D3(BJ)": 2.49, "ωB97M-V": 2.62, "spread": "0.22 eV (9%)"}, "reaction_energy_with_the_by_product_in_the_gas_eV": {"r²SCAN+rVV10": 1.74, "rev-vdW-DF2": 1.66, "optB88-vdW": 2.01, "HSE06-D3(BJ)": 1.72, "ωB97M-V": 1.81, "spread": "0.35 eV (20%)"}, "vibrations": "calculated", "log10_rate_per_molecule_per_second": {"r²SCAN+rVV10": [-27.4, -21.5, -17.6], "rev-vdW-DF2": [-26.2, -20.6, -16.8], "optB88-vdW": [-26.7, -21.0, -17.1], "HSE06-D3(BJ)": [-27.3, -21.5, -17.5], "ωB97M-V": [-28.8, -22.7, -18.5], "spread": [2.6, 2.1, 1.7]}}}}, "precursor_on_a_full_layer": {"TiN(100)": "It wasn't calculated, since this layer isn't shown to stay at any of these temperatures, by any of the methods.", "SiO₂": {"cell": "1.45 nm², with 164 atoms in the slab and its layer, 1×1 k-points and a cutoff of 540 eV", "whole_molecule": {"held_by": "no bond or hydrogen bond, going by distances", "shortest_distances_Å": {"its Ru to the face's O": 3.05}, "height_of_its_Ru_above_the_undisturbed_layer's_highest_heavy_atom_Å": -1.9, "bader_charge_of_the_bound_molecule_e": -0.06, "binding_energy_eV": {"r²SCAN+rVV10": -0.6, "rev-vdW-DF2": -0.49, "optB88-vdW": -0.68, "HSE06-D3(BJ)": -0.64, "spread": "0.19 eV (32%)"}, "vibrations": "estimated", "desorption": {"log10_prefactor_per_second_at_250_C": 15.4, "log10_rate_constant_per_second": {"r²SCAN+rVV10": [9.5, 10.7, 11.4], "rev-vdW-DF2": [10.8, 11.7, 12.3], "optB88-vdW": [8.6, 9.9, 10.8], "HSE06-D3(BJ)": [9.2, 10.4, 11.2], "spread": [2.2, 1.8, 1.5]}}}, "fastest_reaction_by_r²SCAN+rVV10_at_250_C": {"equation": "[C₆H₁₄Si]H* + RuO₄ → [C₆H₁₄Si]ORuO₂(OH)*, where the inhibitor's group is in square brackets", "sort": "an attack at a C–H bond of the inhibitor's, whose carbon is bonded to C", "lengths_at_its_top_Å": {"C–H, parting": 1.44, "H–O, forming": 1.14, "C–O, forming": 2.62}, "barrier_eV": {"r²SCAN+rVV10": 1.09, "rev-vdW-DF2": 1.01, "optB88-vdW": 1.09, "HSE06-D3(BJ)": 1.01, "spread": "0.08 eV (7%)"}, "top_eV": {"r²SCAN+rVV10": 0.49, "rev-vdW-DF2": 0.51, "optB88-vdW": 0.41, "HSE06-D3(BJ)": 0.38, "spread": "0.13 eV (27%)"}, "vibrations": "calculated and estimated", "log10_prefactor_per_second_at_250_C": 12.7}, "log10_rate_of_the_fastest_reaction_per_site_per_second": {"r²SCAN+rVV10": [-4.1, -3.1, -3.1], "rev-vdW-DF2": [-4.3, -4.2, -5.4], "optB88-vdW": [-3.1, -3.1, -4.5], "HSE06-D3(BJ)": [-2.7, -2.0, -1.4], "spread": [1.6, 2.2, 4.0]}, "other_reactions": [{"equation": "O–H* + RuO₄ → O–RuO₃(OH)*", "r²SCAN+rVV10": {"top_eV": 0.99}, "notes_on_the_results": {"doubts": ["At 250 °C its product mostly falls back."]}}]}}, "precursor_on_a_layer_with_one_molecule_missing": {"TiN(100)": "It wasn't calculated, since this layer isn't shown to stay at any of these temperatures, by any of the methods.", "SiO₂": {"cell": "1.45 nm², with 143 atoms in the slab and its layer, 1×1 k-points and a cutoff of 540 eV", "whole_molecule": {"held_by": "no bond or hydrogen bond, going by distances", "shortest_distances_Å": {"its Ru to the face's O": 3.22}, "height_of_its_Ru_above_the_undisturbed_layer's_highest_heavy_atom_Å": -3.0, "bader_charge_of_the_bound_molecule_e": -0.03, "binding_energy_eV": {"r²SCAN+rVV10": -0.55, "rev-vdW-DF2": -0.39, "optB88-vdW": -0.58, "HSE06-D3(BJ)": -0.57, "spread": "0.19 eV (35%)"}, "vibrations": "estimated", "desorption": {"log10_prefactor_per_second_at_250_C": 15.4, "log10_rate_constant_per_second": {"r²SCAN+rVV10": [10.2, 11.2, 11.9], "rev-vdW-DF2": [12.1, 12.8, "at once"], "optB88-vdW": [9.8, 10.9, 11.6], "HSE06-D3(BJ)": [9.9, 11.0, 11.7], "spread": [2.3, 1.9, null]}}}, "fastest_reaction_by_r²SCAN+rVV10_at_250_C": {"equation": "[C₆H₁₄Si]H* + RuO₄ → [C₆H₁₄Si]ORuO₂(OH)*, where the inhibitor's group is in square brackets", "sort": "an attack at a C–H bond of the inhibitor's, whose carbon is bonded to C and Si", "lengths_at_its_top_Å": {"C–H, parting": 1.38, "H–O, forming": 1.18, "C–O, forming": 2.5}, "barrier_eV": {"r²SCAN+rVV10": 1.15, "rev-vdW-DF2": 1.05, "optB88-vdW": 1.14, "HSE06-D3(BJ)": 1.15, "spread": "0.10 eV (9%)"}, "top_eV": {"r²SCAN+rVV10": 0.6, "rev-vdW-DF2": 0.66, "optB88-vdW": 0.56, "HSE06-D3(BJ)": 0.58, "spread": "0.10 eV (17%)"}, "reaction_energy_eV": {"r²SCAN+rVV10": -1.09, "rev-vdW-DF2": -0.81, "optB88-vdW": -0.91, "HSE06-D3(BJ)": -1.78, "spread": "0.97 eV (89%)"}, "vibrations": "calculated and estimated", "log10_prefactor_per_second_at_250_C": 12.1}, "log10_rate_of_the_fastest_reaction_per_site_per_second": {"r²SCAN+rVV10": [-6.0, -4.7, -4.2], "rev-vdW-DF2": [-6.6, -5.5, -6.2], "optB88-vdW": [-5.5, -4.5, -5.4], "HSE06-D3(BJ)": [-5.7, -4.5, -3.6], "spread": [1.1, 1.0, 2.6]}, "other_reactions": [{"equation": "O–H* + RuO₄ → O–RuO₃(OH)*", "r²SCAN+rVV10": {"top_eV": 0.94, "reaction_energy_eV": 0.81}, "notes_on_the_results": {"doubts": ["At 250 °C its product mostly falls back."]}}]}}, "comparison": {"about": "These are calculated steps on ideal slabs, and no forecast of whether or where a film grows, even where the methods agree. A rule that we built on such steps called 22 of 50 published cases of selective deposition rightly (44%), where always saying “no selectivity” gets 25. What follows comes from the same states as the rates above. The precursor's uptake is how often an empty site gains it for at least a second. Where the bound molecule stays that long, every collision is assumed to count, less any that a calculated saddle before that state turns back. Otherwise it's the collisions times the chance of its likeliest reaction that leaves its central atom there. It has a range where a product can fall back or carry that atom off, or where the whole molecule, if it ignored its neighbours, would fill most sites but leaves within a second, as the further step that uses that state up takes a second or no time. Where r²SCAN+rVV10 has a by-product leave within that second, its calculated exit is the further step, and gives no range. By our own criterion the inhibitor stays where a lone molecule takes the layer's form within 100 s at 100 Pa, and then can't return to the gas within a second. A form that loses an H to a metal, or an acidic one to a bare metallic nitride's N or a metal's adsorbed O (whose hop to the metal is assumed), stays instead unless it's over 0.2 eV uphill in free energy, with that H adsorbed or gone as H₂ at 0.1 Pa, and always where we lack the H's energy. The layer is then taken to be complete, unless heat removes one of its molecules, or takes one over the top of a scission on a metal (other than a β hydrogen's), within a second, which may only thin it, and the precursor then has no rate. Nor has it where a form that wouldn't last crosses such a top, or loses one of two fragments other than H, sooner than it returns to the gas. Otherwise, where no form stays the surface is taken to be clean, though a few molecules may still break there, and where only another form does, whose layer wasn't calculated, the precursor has no rate. A layer is full by our own cut-off on what a further molecule gains, and a missing molecule's site is as it was before the inhibitor came. Further bonds, cross-links and reactions of a molecule's leftover ligands are left out, and only a few sorts of loss were searched. A form that has given off a by-product is assumed not to return, though on a hydroxylated oxide it might, by taking a neighbouring OH's proton.", "the_inhibitor's_fate": {"TiN(100)": {"rev-vdW-DF2": ["reacts too slowly to stay", "reacts too slowly to stay", "reacts too slowly to stay"], "optB88-vdW": ["reacts too slowly to stay", "reacts too slowly to stay", "reacts too slowly to stay"]}, "SiO₂": {"r²SCAN+rVV10": ["stays", "stays", "stays"], "rev-vdW-DF2": ["stays", "stays", "stays"], "optB88-vdW": ["stays", "stays", "stays"], "HSE06-D3(BJ)": ["stays", "stays", "stays"], "ωB97M-V": ["stays", "stays", "stays"]}}, "log10_of_the_precursor's_uptake_on_TiN(100)_over_that_on_SiO₂": {"without the inhibitor": {"r²SCAN+rVV10": ["11.3 to 23.4", "10.0 to 22.0", "9.1 to 21.1"], "rev-vdW-DF2": ["12.2 to 24.7", "10.7 to 23.1", "9.6 to 21.9"], "optB88-vdW": ["10.1 to 22.2", "9.0 to 21.1", "8.2 to 20.3"], "spread": [2.5, 2.0, 1.6]}}, "at_250_C": {"the inhibitor": "By r²SCAN+rVV10, on TiN(100) the inhibitor reacts too slowly to stay, and on SiO₂ it stays. On TiN(100) the inhibitor would react in about 10^2.2 s, so a longer dose or a slightly lower barrier would leave some of it. On SiO₂ one more molecule would still lower the free energy, by about 0.7 eV, so a real layer may be denser, and may block better.", "without the inhibitor": "By r²SCAN+rVV10, on TiN(100) the precursor binds by 8.8 eV and stays, and is assumed to be taken up at every collision, which is an upper limit, as any barrier on its way in is left out. On TiN(100) its bound state already has a bond far longer than in the gas, and so is partly reacted. On SiO₂ the precursor is taken up by reacting (O–H* + RuO₄ → O–RuO₃(OH)*), at under 10^-10 s⁻¹, or at about 10^-6 s⁻¹ if that product, which can fall back, is used up at once. Its calculated uptake is at least tenfold faster on TiN(100) by all 3 methods."}}, "run_times": {"about": "Measured hours of all the calculations that this pair draws on, most of which other records share. A card is a GPU.", "programs": ["dft", "dft", "PET-MAD-S 1.6.0", "simple-dftd3 1.7"], "r²SCAN+rVV10": {"core_hours": 1404.41}, "rev-vdW-DF2": {"core_hours": 78.45}, "optB88-vdW": {"core_hours": 94.52}, "HSE06-D3(BJ)": {"core_hours": 67.58, "card_hours": 0.06}, "ωB97M-V": {"core_hours": 106.31, "card_hours": 0.12}, "searches, and other runs": {"core_hours": 412.23, "card_hours": 0.19}}}